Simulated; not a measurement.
{"formula": "Na3LiPu2O6", "space_group": "C2/m", "property": "Bader charges", "method": {"name": "r²SCAN+U (U = 1 eV on Pu), with Bader's analysis of the density", "program": "our DFT code", "known_error": "In our tests on over 100 crystals, our DFT code's and VASP's mean charges of an element differed by 0.01 e in the median, and by about 0.3 e at most, in perchlorates, where our DFT code's match a calculation with all the electrons."}, "notes": ["A Bader charge is not an oxidation state: in a salt it's usually smaller, and in an alloy it also counts how the atoms share the space.", "Our own script averages the atoms' charges, and gives any maximum of the density on a bond between two like atoms of a non-metal or metalloid to those atoms.", "The values leave out spin–orbit coupling.", "The remaining notes are on the crystal's structure and ground state.", "With spin–orbit coupling a gap in r²SCAN+U is usually too narrow, so it needn't be nearer the real one than the gap without.", "r²SCAN+U can choose the wrong magnetic order, or give one to a crystal that really has none."], "caution": "The crystal's structure or ground state is in some doubt; see the notes after the results.", "structure": {"cell": {"a": 5.888, "b": 10.104, "c": 5.794, "beta": 109.75}, "sites": [["Na", "2a", 0, 0, 0], ["Na", "4g", 0, 0.3455, 0], ["Li", "2d", 0, 0.5, 0.5], ["Pu", "4h", 0, 0.168, 0.5], ["O", "4i", 0.222, 0, 0.7183], ["O", "8j", 0.248, 0.3247, 0.717]], "relaxed_in": "r²SCAN+U (U = 1 eV on Pu)", "starting_structure": "a calculated one from the Alexandria database"}, "values": {"mean_charges_e": {"Na": 0.87, "Li": 0.92, "Pu": 2.33, "O": -1.36}, "mean_basin_volumes_Å3": {"Na": 8.4, "Li": 3.7, "Pu": 16.1, "O": 16.8}}, "ground_state": {"method": "r²SCAN+U", "program": "our DFT code", "energy_above_hull_meV_per_atom": 39, "magnetic_order": "antiferromagnetic"}, "notes_on_the_results": {"notes": ["The remaining notes are on the crystal's structure and ground state.", "The ground state's moments on plutonium are the spins alone, without the orbital moments that spin–orbit coupling brings. The real moments on plutonium, and their order, may be quite different, or they may vanish.", "An order of the f orbitals strains the crystal by up to 0.7% and shifts atoms by up to 0.01 Å, which is averaged out in the structure that is given."]}, "run_times": {"this_property": ["Our DFT code, r²SCAN+U single point with Bader charges (24 atoms, 168 k-points, spin-polarised): 3.4 min on 16 vCPUs (Intel Xeon)."]}}